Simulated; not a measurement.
{"formula": "Cu2O(PO4)", "space_group": "Pnnm", "property": "effective masses", "method": {"name": "r²SCAN without spin–orbit coupling or phonons, as the bare bands' conductivity masses, averaged over each edge's carriers at 300 K", "program": "The DFT code and BoltzTraP2 26.3.1"}, "notes": ["A carrier's mass is the harmonic mean over directions.", "The distance to the next band is the least at one k-point, among the states within 0.1 eV of the edge.", "The moments are held in their order, which a real crystal may have lost at 300 K. Another order, even of nearly the same energy, can halve or double a heavy mass.", "The remaining notes are on the crystal's structure and ground state.", "r²SCAN can choose the wrong magnetic order, or give one to a crystal that really has none."], "caution": "Some of these results are doubtful; see the notes after them.", "values": {"electron_mass_mₑ": 4.3, "electron_masses_by_direction_mₑ": {"along a": 1.8, "along c": 9.1, "along b": 43}, "electron_density_of_states_mass_mₑ": 9.0, "effective_density_of_conduction_states_at_300_K_per_cm3": 6.8e+20, "distance_to_the_next_conduction_band_of_its_spin_eV": 0.0, "hole_mass_mₑ": 2.7, "hole_masses_by_direction_mₑ": {"along c": 1.3, "along b": 3.4, "along a": 11}, "hole_density_of_states_mass_mₑ": 3.1, "effective_density_of_valence_states_at_300_K_per_cm3": 1.4e+20, "distance_to_the_next_valence_band_of_its_spin_eV": 0.0}, "structure": {"cell": {"a": 7.959, "b": 8.49, "c": 5.682}, "sites": [["Cu", "4e", 0, 0, 0.246], ["Cu", "4g", 0.3485, 0.1118, 0], ["P", "4g", 0.2732, 0.7482, 0], ["O", "4g", 0.1198, 0.0827, 0], ["O", "4g", 0.3705, 0.5852, 0], ["O", "4g", 0.4075, 0.8816, 0], ["O", "8h", 0.1686, 0.7578, 0.2226]], "relaxed_in": "r²SCAN", "starting_structure": "a calculated one from the Alexandria database"}, "ground_state": {"method": "r²SCAN", "program": "dft", "energy_above_hull_meV_per_atom": 38, "magnetic_order": "antiferromagnetic"}, "notes_on_the_results": {"notes": ["Two bands of one spin meet at the conduction bottom, to within 5 meV.", "HSE06 puts a band edge in another valley, so the masses may differ from these.", "The gap of these bands, 0.26 eV, is well under HSE06's, 1.57, but HSE06 can overstate the gaps of such compounds, so either may be the nearer.", "The real crystal may be a metal, without these band edges.", "The magnetic cell is twice as large as the crystal's primitive cell. That folds the bands, so the next band can be the same one, brought from another wavevector.", "The remaining notes are on the crystal's structure and ground state.", "In its magnetic order, a distortion shifts atoms by up to 0.01 Å, which is averaged out in the structure that is given.", "Without a U, the gap in r²SCAN of a compound with moments on an open d shell can be several times too narrow."], "on_the_method": {"known_error": "We have no test on magnets or on bands as narrow as its electrons', whose masses depend strongly on the functional, and whose real carriers often hop as small polarons."}}, "run_times": {"this_property": ["r²SCAN single point with band energies, 11 runs (64 atoms, 64 k-points, spin-polarised): from 64 s (bands at 1 k-point) to 6.2 min (bands at 160 k-points) on 16 vCPUs (AMD EPYC), summing to 42 min.", "BoltzTraP2, band interpolation and Boltzmann transport (64 atoms, 34 bands, 506 irreducible k-points): 14 s on 4 vCPUs (AMD EPYC).", "Together these used 11 vCPU-hours."]}}